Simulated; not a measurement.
{"formula": "Cd3Zn2TeSe4", "space_group": "Imm2", "property": "Seebeck coefficient against doping and temperature", "of": {"carriers": "holes"}, "method": {"name": "Boltzmann equation at a constant relaxation time, on HSE06's bands with spin–orbit coupling, as our own script fitted them to its levels and r²SCAN's", "program": "The DFT code and BoltzTraP2 26.3.1", "known_error": "In our tests on 16 doped crystals with gaps under 1 eV in r²SCAN, it missed 66 measured coefficients by 20 μV/K in the median, and nine in ten by under 70. Our checks add no k-points between the lines that a note describes, so a value can occasionally be off by several times what they show, above all where many bands cross near an edge, as in a supercell."}, "notes": ["Each mass is that of one parabolic band with as many holes and the same conductivity or Seebeck coefficient.", "While one sign of carrier conducts, the coefficient depends on how the relaxation time changes with energy, and not on its length. The second set of values has scattering in proportion to the density of states, which in doped crystals missed measurements by more, nearly always falling short, and sometimes had the wrong sign.", "The highest power factor is sought among the dopings of 10¹⁷ to 10²¹ per cm³ that give the coefficient the carriers' own sign, and leave the Fermi level within 0.5 eV of the gap.", "Doping only moves the Fermi level in the static crystal's bands, which is crude at 10²¹ per cm³. Phonon drag and polarons are left out, and whether the crystal can be so doped or so heated isn't calculated.", "The remaining notes are on the crystal's structure and ground state.", "Without spin–orbit coupling, a narrow gap in r²SCAN+rVV10 of a compound of Sb, Te, Hg or Tl can be too wide as well as too narrow."], "caution": "Some of these results are doubtful; see the notes after them.", "values": {"net_doping_per_cm3": [1e+18, 1e+19, 1e+20, 1e+21], "seebeck_coefficient_microvolt_per_K": {"300 K": [504, 307, 117, 16], "600 K": [568, 370, 174, 31], "900 K": [605, 408, 211, 47]}, "seebeck_coefficient_with_scattering_by_density_of_states_microvolt_per_K": {"300 K": [467, 276, 105, 11], "600 K": [546, 348, 154, 16], "900 K": [562, 383, 186, 22]}, "seebeck_coefficient_by_axis_microvolt_per_K": {"a": {"300 K": [506, 308, 117, 18], "600 K": [569, 371, 175, 31], "900 K": [606, 408, 212, 43]}, "b": {"300 K": [null, null, null, null], "600 K": [null, null, null, null], "900 K": [null, null, null, null]}, "c": {"300 K": [497, 300, 114, -11], "600 K": [562, 363, 167, 10], "900 K": [592, 396, 199, 42]}}, "conductivity_over_relaxation_time_1e18_per_ohm_m_s": {"300 K": [0.057, 0.56, 5.4, 32], "600 K": [0.052, 0.51, 4.9, 31], "900 K": [0.047, 0.47, 4.5, 30]}, "conductivity_over_relaxation_time_by_axis_1e18_per_ohm_m_s": {"a": {"300 K": [0.15, 1.5, 14, 90], "600 K": [0.14, 1.4, 13, 86], "900 K": [0.13, 1.2, 12, 81]}, "b": {"300 K": [null, null, null, null], "600 K": [null, null, null, null], "900 K": [null, null, null, null]}, "c": {"300 K": [0.02, 0.2, 1.8, 7.0], "600 K": [0.017, 0.17, 1.6, 7.1], "900 K": [0.015, 0.15, 1.4, 7.2]}}, "undoped_seebeck_coefficient_microvolt_per_K": {"600 K": -612, "900 K": -418}, "undoped_seebeck_coefficient_with_scattering_by_density_of_states_microvolt_per_K": {"600 K": -1005, "900 K": -671}, "undoped_seebeck_coefficient_by_axis_microvolt_per_K": {"a": {"600 K": -124, "900 K": -66}, "b": {"600 K": -1080, "900 K": -748}, "c": {"600 K": -902, "900 K": -628}}, "undoped_conductivity_over_relaxation_time_1e18_per_ohm_m_s": {"600 K": 3.3e-05, "900 K": 0.0028}, "undoped_conductivity_over_relaxation_time_by_axis_1e18_per_ohm_m_s": {"a": {"600 K": 4.3e-05, "900 K": 0.0037}, "b": {"600 K": 2.7e-05, "900 K": 0.0023}, "c": {"600 K": 2.9e-05, "900 K": 0.0025}}, "undoped_carriers_of_each_sign_per_cm3": {"600 K": 120000000000000.0, "900 K": 1.1e+16}, "fermi_level_below_the_valence_band_top_eV": {"300 K": [-0.09, -0.02, 0.06, 0.37], "600 K": [-0.23, -0.1, 0.04, 0.37], "900 K": [-0.38, -0.2, 0.0, 0.36]}, "conductivity_mass_in_electron_masses": {"300 K": [0.5, 0.5, 0.52, 0.87], "600 K": [0.55, 0.55, 0.57, 0.9], "900 K": [0.6, 0.6, 0.63, 0.94]}, "seebeck_mass_in_electron_masses": {"300 K": [1.1, 1.1, 0.94, 0.55], "600 K": [0.89, 0.89, 0.82, 0.52], "900 K": [0.8, 0.79, 0.76, 0.53]}, "highest_power_factor_over_relaxation_time_1e10_W_per_m_K2_s": {"300 K": 8.2, "600 K": 15, "900 K": 21}, "doping_at_that_power_factor_per_cm3": {"300 K": 5e+19, "600 K": 1e+20, "900 K": 2e+20}, "seebeck_coefficient_at_that_power_factor_microvolt_per_K": {"300 K": 169, "600 K": 174, "900 K": 176}, "gap_of_these_bands_eV": 1.21}, "structure": {"cell": {"a": 4.215, "b": 21.477, "c": 5.929}, "sites": [["Cd", "2a", 0, 0, 0], ["Cd", "4d", 0, 0.3863, 0.0332], ["Zn", "4d", 0, 0.2042, 0.0311], ["Te", "2b", 0, 0.5, 0.804], ["Se", "4d", 0, 0.1101, 0.8001], ["Se", "4d", 0, 0.2904, 0.7558]], "relaxed_in": "r²SCAN+rVV10", "starting_structure": "a calculated one, made by putting other elements into a structure from the Materials Project or the Crystallography Open Database and relaxing it with the learned potential PET-OMat"}, "ground_state": {"method": "r²SCAN+rVV10", "program": "dft", "energy_above_hull_meV_per_atom": 29, "magnetic_order": "none"}, "notes_on_the_results": {"notes": ["The bands are r²SCAN's, corrected by a fit to HSE06's own levels at 36 k-points. Near the edges the fit misses a point that is left out of it by about 1 meV, on average.", "The bands have a gap of 1.21 eV, against a gap of 0.81 eV in r²SCAN with spin–orbit coupling.", "Within 0.3 eV of their top, the valence bands have maxima at Γ (one valley).", "The sums count the calculated bands' states within 1.2 eV of the band edges, with BoltzTraP2's limit on the Fermi function's argument (fd._FD_XMAX) set to 60. For the second set, our script finds the mean squared velocity at each energy in bins of 0.005 meV, on up to eight randomly shifted k-meshes.", "BoltzTraP2 interpolated the bands from 175 k-points that symmetry leaves distinct, and misses further points near the edges by about 2 meV. The crystal's lattice planes lie up to 10.7 Å apart, so each k-point near a band edge was put on a line of 16 across the zone, at right angles to those planes. As a check, the sums were repeated with lines of half as many, and with a Fourier series that is smoother from one line to the next, each time with other random shifts. That changes the given tables of Seebeck coefficients and conductivities by 4% or less, with a coefficient's size taken as at least 86 μV/K and at most 500. The values along an axis are null wherever it conducts under 2% as well as the best, since the fit's errors of a few meV can exceed the bands' own dispersion along it.", "At 900 K and light doping, the undoped crystal's own electrons and holes shrink the second set's values. Those values then hang on the gap.", "The undoped values hang on the gap, and the coefficient above all on the assumption that electrons and holes have the same relaxation time. At 600 and 900 K they hold only for a perfect crystal, since a real one's defects can outnumber so few carriers. At 300 K so few carriers cross the gap that they aren't given.", "The values without an axis are for grains of all orientations side by side. It can conduct under 5% as well along b as it does at best, so the coefficient there is of little use, and a few carriers of the other sign can set it."]}, "run_times": {"this_property": ["r²SCAN single point, 2 runs (10 atoms): 22 s (40 k-points) and 48 s (200 k-points) on 4 vCPUs (Intel Xeon).", "r²SCAN single point with band energies (10 atoms, 80 k-points, bands at 108 k-points): 19 s on 16 vCPUs (Intel Xeon).", "r²SCAN single point with band energies (10 atoms, 80 k-points, bands at 16 k-points): 49 s on 4 vCPUs (Intel Xeon).", "r²SCAN+SOC single point with band energies, 6 runs (10 atoms, 80 k-points): from 15 s (bands at 4 k-points) to 93 s (bands at 65 k-points) on 16 vCPUs, summing to 4.6 min.", "Gaussian-process model of a hybrid's correction to the bands, 3 runs: 2 s each on 4 vCPUs (Intel Xeon), summing to 6 s.", "HSE06+SOC single point with band energies, 3 runs (10 atoms, 15 k-points, light settings): from 5.3 min (bands at 9 k-points) to 6.1 min (bands at 12 k-points) on 16 vCPUs (AMD EPYC), summing to 17 min.", "BoltzTraP2, band interpolation and Boltzmann transport, 3 runs (10 atoms, 12 bands): from 15 s to 17 s (both of those: 175 irreducible k-points) on 4 vCPUs (AMD EPYC), summing to 47 s.", "BoltzTraP2, band interpolation and search for valleys (10 atoms, 12 bands, 116 irreducible k-points): 4 s on 4 vCPUs (AMD EPYC).", "Together these used 6.1 vCPU-hours."]}}